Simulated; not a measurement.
{"material": "amorphous SiO₂/largely crystalline HfO₂ with an oxide layer of 75% Al and 25% Li", "family": "dipole layers between amorphous silica and largely crystalline hafnia", "design": {"dopant": "Al", "codopant": "Li", "share": 25}, "added_cations_1e14_per_cm2": {"Al": 5.44, "Li": 1.81}, "method": "Learned potentials made this structure. NEP89 quenched the two films, and PET-MAD relaxed them, and then, with every mass set to 25 u, melted the middle of the stack at 5000 K, held it at 3200 K for 4.5 ps, cooled it to 1400 K in 9 ps and then to 100 K, and relaxed it. r²SCAN at 500 eV (PAW, Γ point, dipole correction) then relaxed it for up to 12 steps, towards 0.12 eV/Å. Atoms tagged 0 stayed where the potentials put them, and those tagged 2 moved as one body. The undoped stacks' and crystalline oxides' values were calculated beforehand in the DFT code, with the same PAW files. A threshold shift is the vacuum step of a blank, which is the same stack with a layer of HfO₂, less this stack's.", "check_against_measurements": "This method missed its check: for six elements, differences between mean shifts were 0.32 V off, where 0.25 was allowed and predicting no change gives 0.44. That supports a large change's direction, and not its size. The other quantities are unchecked. Measured with Al alone, in other stacks: +40 mV for each 10¹⁴/cm² (Suarez-Segovia et al., IEEE Electron Device Letters), and +0.12 V for 0.56 nm of its oxide (Zheng et al., IEEE Transactions on Electron Devices, 2022). No measured shift was compared for Li.", "limits": "There is no silicon channel, gate metal or fixed charge, and the layer was put at the interface by hand. The potentials have no explicit long-range electrostatics. PET-MAD's energies favour large dipoles more than r²SCAN's do, so it probably exaggerates differences between layers. The slab's free faces can set its gap. The melt's height is fixed by an assumed volume for each oxide, which the added thickness mostly repeats.", "note": "This is one small glass. Its step scatters from glass to glass by 0.6 to 1.2 V, depending on the layer, so only the mean of many is a prediction. A state's shares are as the DFT code divides it among the atoms, and another division would give other shares.", "zero_of_the_shifts": "The blank only adds HfO₂ to HfO₂, which should shift nothing, yet its vacuum step lies 0.26 ± 0.05 V from that of the stack with no layer, for an unknown cause. So the zero of these shifts is unsure by about that much, and those from the blank were mostly more negative than the measured ones.", "threshold_shift_of_all_cells_V": {"mean": -0.305, "standard_error": 0.081, "cells": 128, "mean_from_the_stack_with_no_layer": -0.041}, "r2SCAN": {"vacuum_step_hafnia_less_silica_eV": -1.856, "slab_gap_eV": 4.271, "highest_filled_state_shares": {"Si": 0.01, "O": 0.95, "Hf": 0.02, "Li": 0.0, "Al": 0.01}, "lowest_empty_state_shares": {"Si": 0.0, "O": 0.39, "Hf": 0.61, "Li": 0.0, "Al": 0.0}, "threshold_shift_V": 0.015, "largest_force_left_eV_per_angstrom": 0.061, "dopants": {"Al": {"effective_coordination_number": 4.28, "oxygen_bond_angstrom": 1.788, "share_of_its_oxygens_on_Si": 0.48, "share_of_its_oxygens_on_Hf": 0.52}, "Li": {"effective_coordination_number": 3.5, "oxygen_bond_angstrom": 2.0, "share_of_its_oxygens_on_Si": 0.75, "share_of_its_oxygens_on_Hf": 0.38}}, "Si_O_Si_bridges": 42, "oxygens_on_one_Si": 12, "O_O_bonds": 0}, "structure_from_the_learned_potentials": {"cell_angstrom": [10.5, 10.5, 28.0], "elements": "Si O O O O Si Si O O O Si O Si O O Si Si O Si Si O O O O O O O Si O O Si O O O O O O O Si O Si Si O O Si O Si O O O O Si O O O O Si O O O Si O O Si O O Si O O Si Si Si O O O O Hf O O Hf Hf O O O O O Hf O O O O O Hf O O O Hf O O O O O O Hf O O Hf Hf Hf O O O O O Hf O O Hf Hf Hf O O Hf O O Hf O O O O Hf Hf O O Hf O Hf O Hf Hf O Hf Hf O O Li O O Al O Al O O O Al Al Al O Li O Al O", "tags": "111110100100100011010101010011010011110010011010100100100001111001011011112111211211121112121122212211112122121221111112222221212122112222122222111111111111111111", "positions_angstrom": [[10.437, 4.16, 13.822], [7.144, 8.901, 12.414], [2.887, 8.873, 10.573], [7.536, 1.222, 12.87], [7.367, 7.079, 14.641], [1.683, 9.349, 5.921], [9.168, 6.872, 9.608], [3.358, 4.165, 8.516], [4.925, 0.256, 5.678], [8.358, 8.08, 10.27], [9.61, 0.079, 6.105], [5.833, 0.377, 8.145], [3.446, 1.836, 11.612], [0.012, 7.313, 8.797], [5.95, 8.423, 5.349], [5.747, 9.278, 8.415], [8.058, 1.689, 10.002], [3.044, 2.951, 12.711], [7.364, 8.308, 6.193], [6.31, 2.128, 12.262], [2.105, 6.207, 7.764], [0.659, 4.555, 12.455], [8.967, 1.576, 5.927], [9.31, 3.019, 13.429], [4.511, 8.769, 7.47], [5.831, 8.912, 9.998], [7.072, 8.589, 7.776], [4.584, 9.181, 5.876], [7.709, 0.107, 10.241], [2.427, 0.621, 11.884], [1.116, 0.447, 8.226], [3.885, 3.723, 15.477], [8.209, 4.13, 6.617], [3.106, 8.949, 5.198], [9.289, 8.216, 13.937], [1.66, 6.809, 11.58], [6.924, 2.606, 10.79], [4.967, 1.319, 11.953], [8.014, 2.541, 6.849], [8.266, 6.064, 8.518], [7.26, 9.137, 10.787], [0.682, 6.831, 7.392], [0.907, 7.991, 6.314], [0.72, 9.234, 12.092], [3.785, 7.38, 13.982], [1.533, 2.036, 8.211], [9.112, 1.61, 12.634], [8.243, 2.182, 8.421], [1.421, 4.897, 9.94], [2.145, 10.183, 7.233], [6.48, 2.259, 6.441], [1.746, 9.907, 11.086], [10.131, 0.107, 7.662], [10.202, 5.732, 6.736], [6.082, 3.207, 13.454], [7.892, 6.78, 6.024], [8.597, 5.654, 6.968], [3.987, 2.076, 7.251], [8.492, 9.428, 5.785], [9.678, 5.955, 10.846], [0.713, 5.567, 11.224], [3.661, 6.432, 9.946], [9.374, 1.823, 11.028], [5.31, 1.259, 6.882], [0.48, 10.253, 5.227], [3.443, 2.113, 9.992], [3.064, 2.584, 8.449], [1.058, 10.441, 9.733], [4.119, 7.427, 12.392], [2.675, 5.5, 9.084], [3.111, 7.389, 11.146], [7.67, 8.555, 13.928], [0.776, 9.236, 15.246], [3.202, 1.216, 15.0], [2.009, 9.416, 20.989], [7.246, 0.224, 18.95], [7.179, 9.375, 17.164], [3.961, 8.081, 18.912], [9.008, 9.416, 20.987], [3.519, 10.159, 16.082], [2.247, 7.183, 18.719], [3.759, 9.09, 22.801], [2.25, 6.961, 14.216], [3.708, 5.555, 19.188], [0.213, 0.599, 19.06], [2.005, 1.444, 20.787], [0.275, 4.75, 17.13], [2.215, 8.46, 17.026], [5.423, 5.367, 17.314], [5.508, 4.165, 20.987], [1.652, 3.352, 17.746], [9.009, 4.168, 20.99], [5.548, 6.936, 18.711], [1.856, 0.453, 17.148], [3.758, 1.397, 22.741], [0.257, 6.649, 22.752], [3.76, 0.029, 21.271], [6.003, 7.746, 16.806], [7.258, 6.648, 22.747], [2.009, 4.168, 20.986], [0.286, 8.216, 18.775], [7.166, 2.744, 18.966], [3.764, 0.401, 19.178], [5.518, 1.461, 18.528], [0.261, 3.838, 22.8], [7.292, 8.121, 18.898], [5.508, 7.944, 22.377], [0.257, 0.031, 21.272], [7.331, 4.191, 17.519], [7.257, 3.838, 22.802], [0.125, 5.546, 18.976], [0.257, 9.092, 22.8], [9.006, 1.444, 20.79], [5.325, 10.492, 17.04], [3.569, 4.387, 17.435], [7.32, 9.669, 15.048], [9.27, 3.241, 17.504], [8.854, 1.576, 18.648], [8.999, 7.02, 18.646], [9.008, 7.944, 22.378], [9.009, 6.696, 20.793], [3.76, 6.648, 22.749], [5.508, 2.693, 22.377], [5.506, 1.443, 20.791], [0.258, 1.398, 22.744], [2.187, 1.609, 18.718], [7.256, 9.089, 22.802], [3.963, 2.79, 18.573], [5.506, 6.691, 20.794], [9.003, 0.338, 17.018], [9.008, 2.693, 22.376], [2.007, 7.945, 22.381], [8.694, 5.736, 17.001], [7.314, 5.527, 19.14], [0.259, 5.283, 21.278], [5.509, 9.415, 20.985], [3.759, 5.282, 21.276], [7.259, 1.397, 22.748], [0.253, 9.636, 17.298], [7.259, 5.28, 21.275], [2.007, 6.696, 20.796], [2.008, 2.693, 22.373], [7.26, 0.031, 21.274], [3.758, 3.839, 22.801], [3.956, 8.846, 14.697], [8.505, 0.656, 15.085], [4.72, 6.284, 14.652], [0.23, 6.588, 16.078], [6.062, 6.333, 15.679], [6.092, 2.597, 16.705], [5.611, 3.402, 15.154], [8.966, 8.274, 16.877], [9.838, 0.531, 13.58], [1.065, 3.615, 14.884], [1.552, 7.595, 15.618], [2.703, 2.816, 14.433], [0.057, 9.435, 13.645], [2.202, 5.822, 17.154], [7.762, 4.44, 13.833], [6.826, 4.672, 15.473], [9.102, 6.776, 15.377], [9.434, 5.269, 14.403]]}, "structure_after_r2SCAN": {"cell_angstrom": [10.5, 10.5, 28.0], "elements": "Si O O O O Si Si O O O Si O Si O O Si Si O Si Si O O O O O O O Si O O Si O O O O O O O Si O Si Si O O Si O Si O O O O Si O O O O Si O O O Si O O Si O O Si O O Si Si Si O O O O Hf O O Hf Hf O O O O O Hf O O O O O Hf O O O Hf O O O O O O Hf O O Hf Hf Hf O O O O O Hf O O Hf Hf Hf O O Hf O O Hf O O O O Hf Hf O O Hf O Hf O Hf Hf O Hf Hf O O Li O O Al O Al O O O Al Al Al O Li O Al O", "tags": "111110100100100011010101010011010011110010011010100100100001111001011011112111211211121112121122212211112122121221111112222221212122112222122222111111111111111111", "positions_angstrom": [[10.482, 4.29, 13.748], [7.134, 9.028, 12.334], [2.886, 8.919, 10.384], [7.587, 1.375, 12.836], [7.433, 7.258, 14.49], [1.683, 9.349, 5.921], [9.16, 6.891, 9.595], [3.358, 4.165, 8.516], [4.925, 0.256, 5.678], [8.366, 8.116, 10.24], [9.61, 0.079, 6.105], [5.833, 0.377, 8.145], [3.483, 1.842, 11.572], [0.012, 7.313, 8.797], [5.95, 8.423, 5.349], [5.747, 9.278, 8.415], [8.06, 1.732, 9.969], [3.038, 3.031, 12.565], [7.364, 8.308, 6.193], [6.332, 2.221, 12.193], [2.105, 6.207, 7.764], [0.744, 4.645, 12.407], [8.967, 1.576, 5.927], [9.335, 3.179, 13.35], [4.511, 8.769, 7.47], [5.834, 8.936, 9.992], [7.072, 8.589, 7.776], [4.584, 9.181, 5.876], [7.748, 0.153, 10.209], [2.508, 0.595, 11.87], [1.116, 0.447, 8.226], [3.944, 3.958, 15.276], [8.209, 4.13, 6.617], [3.106, 8.949, 5.198], [9.33, 8.409, 13.814], [1.702, 6.879, 11.467], [6.906, 2.647, 10.709], [5.004, 1.365, 11.968], [8.014, 2.541, 6.849], [8.266, 6.064, 8.518], [7.278, 9.191, 10.722], [0.682, 6.831, 7.392], [0.907, 7.991, 6.314], [0.77, 9.24, 12.006], [3.846, 7.594, 13.817], [1.533, 2.036, 8.211], [9.152, 1.773, 12.545], [8.243, 2.182, 8.421], [1.406, 4.91, 9.909], [2.145, 10.183, 7.233], [6.48, 2.259, 6.441], [1.791, 9.937, 11.018], [10.131, 0.107, 7.662], [10.202, 5.732, 6.736], [6.114, 3.392, 13.285], [7.892, 6.78, 6.024], [8.597, 5.654, 6.968], [3.987, 2.076, 7.251], [8.492, 9.428, 5.785], [9.679, 5.998, 10.853], [0.734, 5.642, 11.169], [3.705, 6.428, 9.898], [9.384, 1.956, 10.948], [5.31, 1.259, 6.882], [0.48, 10.253, 5.227], [3.486, 2.076, 9.956], [3.064, 2.584, 8.449], [1.021, 10.514, 9.744], [4.173, 7.605, 12.23], [2.675, 5.5, 9.084], [3.145, 7.464, 11.015], [7.712, 8.738, 13.81], [0.855, 9.442, 15.083], [3.328, 1.436, 14.86], [2.07, 9.737, 20.743], [7.32, 0.517, 18.732], [7.239, 9.644, 16.983], [4.032, 8.367, 18.693], [9.068, 9.737, 20.742], [3.604, 10.362, 15.917], [2.318, 7.472, 18.495], [3.82, 9.411, 22.556], [2.318, 7.174, 14.062], [3.757, 5.844, 18.943], [0.272, 0.894, 18.826], [2.066, 1.764, 20.542], [0.32, 5.015, 16.901], [2.316, 8.741, 16.83], [5.488, 5.619, 17.1], [5.569, 4.485, 20.742], [1.718, 3.676, 17.569], [9.07, 4.489, 20.745], [5.612, 7.215, 18.478], [1.914, 0.728, 16.921], [3.819, 1.718, 22.496], [0.318, 6.97, 22.506], [3.821, 0.35, 21.025], [6.076, 7.993, 16.595], [7.319, 6.969, 22.501], [2.07, 4.489, 20.74], [0.362, 8.511, 18.552], [7.234, 3.029, 18.751], [3.817, 0.695, 18.934], [5.581, 1.741, 18.29], [0.322, 4.159, 22.555], [7.35, 8.406, 18.698], [5.569, 8.264, 22.132], [0.318, 0.352, 21.026], [7.395, 4.454, 17.31], [7.318, 4.159, 22.557], [0.188, 5.836, 18.745], [0.318, 9.412, 22.555], [9.067, 1.765, 20.545], [5.402, 10.733, 16.847], [3.611, 4.68, 17.198], [7.364, 9.876, 14.89], [9.334, 3.527, 17.282], [8.918, 1.859, 18.407], [9.067, 7.314, 18.419], [9.068, 8.265, 22.132], [9.07, 7.016, 20.548], [3.82, 6.969, 22.504], [5.568, 3.013, 22.131], [5.567, 1.764, 20.545], [0.319, 1.719, 22.498], [2.248, 1.901, 18.471], [7.317, 9.41, 22.556], [4.031, 3.062, 18.288], [5.567, 7.012, 20.548], [9.056, 0.616, 16.784], [9.069, 3.014, 22.131], [2.068, 8.266, 22.135], [8.721, 6.015, 16.801], [7.366, 5.814, 18.912], [0.32, 5.604, 21.032], [5.57, 9.735, 20.74], [3.82, 5.602, 21.03], [7.32, 1.718, 22.502], [0.307, 9.924, 17.076], [7.32, 5.601, 21.03], [2.068, 7.016, 20.551], [2.069, 3.014, 22.128], [7.32, 0.352, 21.028], [3.819, 4.16, 22.555], [4.039, 9.061, 14.519], [8.488, 0.89, 14.885], [4.781, 6.499, 14.481], [0.271, 6.868, 15.913], [6.119, 6.549, 15.506], [6.178, 2.817, 16.495], [5.667, 3.616, 14.97], [9.024, 8.546, 16.685], [9.922, 0.697, 13.441], [1.118, 3.763, 14.805], [1.649, 7.799, 15.477], [2.763, 3.0, 14.294], [0.11, 9.598, 13.513], [2.273, 6.139, 16.886], [7.811, 4.667, 13.632], [6.882, 4.887, 15.268], [9.158, 7.007, 15.206], [9.517, 5.425, 14.334]]}, "run_times": ["melt and quench of 2 cells with the learned potential PET-MAD, 64 runs (162 atoms): 2,732 to 5,122 s each on 4 vCPUs (AMD EPYC, Intel Xeon).", "r²SCAN relaxation, 128 runs (162 atoms): 128 to 1,038 s each on 16 vCPUs (AMD EPYC, Intel Xeon).", "HSE06 single point, 4 runs (162 atoms): 562 to 957 s each on 16 vCPUs (AMD EPYC, Intel Xeon)."]}